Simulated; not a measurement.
{"formula": "Co2Ge3S3", "space_group": "R-3", "property": "self-trapping of a carrier as a small polaron", "of": {"carrier": "hole"}, "method": {"name": "r²SCAN supercell at one k-point, searched from several distortions in PBEsol, with the carrier's self-interaction avoided by taking its energy from an orbital of the distorted, neutral cell and its forces from a run with a twentieth of it", "program": "VASP 6.6.1, with our DFT code for the permittivities", "known_error": "In 34 cases in oxides and halides, of which only three were free holes, it agreed with measurement on whether a carrier traps itself."}, "notes": ["Only a few of the crystal's bonds and sites were distorted, so a trap elsewhere isn't ruled out."], "values": {"trapping_energy_eV": 0.0}, "structure": {"cell": {"a": 11.304, "c": 13.877}, "sites": [["Co", "6c", 0, 0, 0.2447], ["Co", "18f", 0.0004, 0.4981, 0.7563], ["Ge", "18f", 0.0109, 0.8376, 0.3396], ["Ge", "18f", 0.0602, 0.4557, 0.6057], ["S", "18f", 0.0189, 0.8381, 0.8345], ["S", "18f", 0.0538, 0.4529, 0.1002]], "relaxed_in": "r²SCAN", "starting_structure": "a calculated one from the Materials Project"}, "ground_state": {"method": "r²SCAN", "program": "our DFT code", "energy_above_hull_meV_per_atom": 0, "magnetic_order": "none"}, "notes_on_the_results": {"notes": ["The supercell has 64 atoms, and its images lie 11.3 Å apart. In that cell, at one mean-value k-point, away from Γ, VASP relaxed four starting distortions with PBEsol, in which none bound the hole, and then the likeliest of them with r²SCAN. In r²SCAN, at that k-point, the undistorted cell's highest filled orbital is 58% on Co, 21% on S and 21% on Ge, counting only what lies within spheres about the atoms.", "No self-trapped hole was found. From the likeliest starting structure it spread too far to count as localised in both functionals, even when the forces that it exerts on the atoms were artificially increased. So the trapping energy is given as 0. A large polaron, wider than the cell, isn't ruled out.", "A starting distortion around a single atom was calculated for Co and S, and for no other element. Co is kept low-spin, though a hole may really make it high-spin.", "The remaining notes are on the crystal's structure and ground state.", "At its size, the gap in r²SCAN is typically 20 to 40% too narrow, by our tests, and can be under half the real one."]}, "run_times": {"this_property": ["Our DFT code, r²SCAN single point (32 atoms, 3×3×3 k-mesh): 19 s on 4 vCPUs (Intel Xeon 6975P-C).", "Our DFT code, r²SCAN DFPT Γ-point phonons, permittivity and Born charges with their ground state (32 atoms, 54 k-points, further k-points of its own for the field's response): 10 s on one H100 GPU."]}}